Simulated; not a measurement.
{"material": "amorphous Al₅₀Ti₃₂Ta₁₈ oxide", "family": "amorphous high-κ oxides", "design": {"base": "Al", "second": "Ta", "second_percent": 18, "third": "Ti", "third_percent": 32, "fourth": null, "fourth_percent": 0, "nitrogen": 0}, "nominal_atomic_percent": {"Al": 17.61, "O": 64.79, "Ta": 6.34, "Ti": 11.27}, "method": "One cell of this glass, which learned potentials quenched from the melt and DFT then relaxed. One cell's values scatter about the glass's. Springs kept the hot anions from pairing. So fast a quench leaves more disorder than a real glass has, and the composition may really crystallise or unmix. VASP then calculated the cells in r²SCAN+rVV10 at one k-point, without spin. A cell counts as relaxed if no force is over 0.15 eV/Å. A learned potential proposes how the ions follow a strain or a field, and directions in which it slides are pinned. That can leave one cell's modulus a fifth too high. The moduli are Voigt's averages, an upper bound. Neighbours are counted within 1.32 times the cation's usual distance to its three nearest anions, and their means are over the cations. The mean bond length averages each kind of bond's median. The formation energy is from the elements' crystals and molecules, whose runs had their own cutoff and k-meshes, with no correction. The electrons' responses are plain r²SCAN's. The spectrum is of independent electrons on a finer mesh, with the empty bands raised by HSE06's shift. Tauc's line is fitted where α is 30,000 to 200,000 per cm, and no gap is given where it ends well below the cells' lowest transitions. The index is at 633 nm, from ε∞ in a finite field, with that spectrum's dispersion.", "check_against_measurements": {"summary": "Against measurements on dense films and bulk glasses of oxides and oxynitrides, this method's mean error, and its root-mean-square error in a change, were: density 1% low and 5% (45 cases); Young's modulus 18% low and 21% (29 cases); index 1% high and 3% (34 cases); dielectric constant κ 3% low and 37% (76 cases); Tauc gap 13% low and 23% (31 cases, and 1 with no value). Over amorphous materials of all sorts, they were 1% high and 2% for 50 bond lengths, and 1% high and 13% for 53 coordination numbers. No formation energy or thermal conductivity was compared.", "properties": {"density": {"bar": "met", "least_change_taken_as_resolved": "12%"}, "Young's modulus": {"bar": "missed, with an error in a change of 21% (23% among films), against a bar of 11% and 64% for predicting no change", "least_change_taken_as_resolved": "26%"}, "refractive index": {"bar": "missed, with an error in a change of 4.1% among films, against a bar of 3.5% and 19% for predicting no change", "least_change_taken_as_resolved": "7%"}, "dielectric constant κ": {"bar": "missed, with an error in a change of 37% (45% among films), against a bar of 15% and 90% for predicting no change", "least_change_taken_as_resolved": "57%"}, "Tauc gap": {"bar": "missed, with an error in a change of 23%, against a bar of 9% and 39% for predicting no change", "least_change_taken_as_resolved": "26%"}, "mean bond length": {"bar": "missed, with an error in a change of 2.7% among films, against a bar of 2% and 22% for predicting no change", "least_change_taken_as_resolved": "4%"}, "mean coordination number": {"bar": "missed, with an error in a change of 13% (15% among films), against a bar of 10% and 69% for predicting no change", "least_change_taken_as_resolved": "17%"}}}, "atoms_in_the_cell": {"Al": 17, "O": 65, "Ta": 7, "Ti": 11}, "density_g_per_cm3": 4.779, "youngs_modulus_gpa": 117.466, "mean_coordination": 5.171, "mean_bond_length_angstrom": 1.893, "formation_energy_ev_per_atom": -3.186, "static_dielectric_constant": 17.302, "refractive_index": 2.044, "tauc_gap_ev": 4.21, "bulk_modulus_gpa": 103.552, "shear_modulus_gpa": 44.802, "electronic_dielectric_constant": 4.01, "hse06_gap_between_levels_at_gamma_ev": 4.098, "failures": [], "structure_from_the_learned_potential": {"cubic_cell_side_angstrom": 10.468, "positions_angstrom": {"Al": [[4.783, 1.812, 8.81], [1.701, 7.396, 5.464], [3.487, 2.422, 0.785], [9.559, 9.963, 4.753], [2.066, 0.55, 10.042], [8.681, 8.382, 7.729], [7.166, 0.665, 7.049], [0.532, 7.183, 2.596], [9.39, 6.072, 5.932], [9.233, 7.508, 0.309], [2.01, 4.856, 5.901], [3.081, 4.593, 9.022], [2.241, 2.565, 7.206], [9.975, 10.049, 1.548], [7.144, 5.6, 1.351], [9.17, 10.382, 9.454], [4.52, 6.113, 4.619]], "O": [[3.733, 3.092, 8.191], [8.021, 1.82, 2.644], [1.168, 8.067, 3.958], [2.504, 1.455, 3.614], [8.557, 4.516, 6.04], [5.438, 5.696, 1.248], [1.826, 1.911, 0.762], [0.471, 2.492, 6.438], [1.452, 1.701, 8.707], [7.086, 2.848, 4.804], [4.258, 6.053, 8.402], [3.702, 6.424, 3.026], [2.289, 9.583, 8.993], [5.436, 0.916, 7.468], [10.001, 5.996, 10.402], [3.849, 1.087, 10.126], [8.127, 6.563, 4.776], [1.809, 6.56, 8.901], [9.019, 1.775, 9.78], [9.589, 6.593, 7.615], [6.41, 10.03, 5.699], [0.777, 10.254, 5.416], [1.804, 6.714, 1.416], [8.589, 0.876, 5.365], [3.817, 4.069, 0.174], [7.068, 7.584, 7.149], [5.914, 9.522, 10.135], [7.972, 9.415, 3.777], [5.733, 5.396, 6.009], [7.024, 4.935, 8.506], [10.08, 8.289, 1.638], [9.104, 8.655, 5.962], [2.841, 3.37, 5.496], [5.017, 1.38, 4.678], [1.721, 8.304, 6.946], [7.867, 4.192, 0.528], [7.609, 7.289, 0.979], [2.91, 0.844, 6.767], [10.263, 10.337, 7.939], [10.252, 5.611, 2.613], [9.281, 8.493, 9.388], [4.333, 8.74, 7.276], [10.245, 3.293, 1.284], [6.236, 2.4, 9.572], [0.312, 0.144, 0.087], [7.528, 4.793, 2.934], [4.427, 2.742, 2.245], [0.623, 5.911, 5.482], [2.323, 4.276, 2.43], [7.889, 10.025, 8.147], [2.507, 9.432, 2.061], [7.924, 2.291, 7.385], [1.795, 4.448, 7.588], [3.07, 6.263, 5.607], [1.416, 4.28, 10.019], [9.764, 3.858, 8.767], [3.747, 7.867, 10.318], [6.094, 0.228, 2.432], [3.357, 9.501, 4.812], [4.956, 4.469, 3.923], [10.439, 10.445, 3.175], [5.59, 7.523, 4.614], [5.216, 8.318, 2.105], [9.722, 3.198, 4.078], [8.39, 10.095, 0.77]], "Ta": [[1.939, 10.198, 3.793], [3.083, 7.876, 8.529], [7.193, 8.221, 5.135], [9.23, 2.682, 5.854], [3.479, 7.84, 1.692], [6.662, 9.245, 1.189], [7.818, 3.275, 9.288]], "Ti": [[6.988, 4.579, 4.723], [0.186, 5.511, 8.802], [5.989, 6.079, 7.668], [0.987, 4.858, 1.42], [4.202, 4.704, 2.034], [3.9, 2.611, 4.095], [8.846, 3.384, 2.488], [0.335, 2.569, 10.026], [1.34, 10.176, 7.267], [6.884, 0.884, 3.845], [4.432, 10.256, 6.248]]}}, "structure_relaxed_by_dft": {"cubic_cell_side_angstrom": 10.458, "positions_angstrom": {"Al": [[4.784, 1.807, 8.804], [1.705, 7.389, 5.458], [3.486, 2.417, 0.79], [9.546, 9.964, 4.741], [2.064, 0.538, 10.044], [8.679, 8.376, 7.719], [7.165, 0.675, 7.03], [0.544, 7.171, 2.587], [9.378, 6.068, 5.923], [9.221, 7.498, 0.314], [2.003, 4.85, 5.903], [3.079, 4.595, 9.015], [2.247, 2.56, 7.21], [9.964, 10.037, 1.545], [7.132, 5.592, 1.354], [9.154, 10.37, 9.445], [4.516, 6.098, 4.623]], "O": [[3.731, 3.089, 8.195], [8.015, 1.809, 2.636], [1.194, 8.056, 3.942], [2.497, 1.463, 3.596], [8.558, 4.508, 6.036], [5.425, 5.71, 1.24], [1.821, 1.919, 0.763], [0.492, 2.483, 6.433], [1.445, 1.693, 8.704], [7.069, 2.837, 4.809], [4.248, 6.044, 8.383], [3.699, 6.417, 3.032], [2.289, 9.576, 8.982], [5.437, 0.928, 7.454], [9.986, 5.991, 10.39], [3.842, 1.088, 10.114], [8.113, 6.549, 4.768], [1.806, 6.551, 8.904], [9.015, 1.765, 9.768], [9.579, 6.595, 7.603], [6.397, 10.028, 5.687], [0.775, 10.236, 5.408], [1.814, 6.691, 1.408], [8.571, 0.876, 5.377], [3.795, 4.072, 0.189], [7.063, 7.584, 7.133], [5.903, 9.509, 10.121], [7.962, 9.416, 3.765], [5.732, 5.369, 6.007], [7.024, 4.948, 8.484], [10.085, 8.278, 1.63], [9.088, 8.65, 5.943], [2.843, 3.37, 5.5], [4.996, 1.371, 4.673], [1.729, 8.292, 6.939], [7.867, 4.205, 0.518], [7.605, 7.283, 1.001], [2.908, 0.846, 6.771], [10.253, 10.312, 7.938], [10.246, 5.602, 2.608], [9.26, 8.482, 9.383], [4.341, 8.736, 7.266], [10.232, 3.294, 1.276], [6.225, 2.411, 9.574], [0.313, 0.139, 0.088], [7.512, 4.781, 2.931], [4.432, 2.743, 2.246], [0.622, 5.909, 5.476], [2.326, 4.26, 2.462], [7.884, 10.02, 8.129], [2.506, 9.437, 2.033], [7.905, 2.304, 7.383], [1.788, 4.445, 7.588], [3.069, 6.253, 5.612], [1.405, 4.276, 10.013], [9.758, 3.849, 8.761], [3.752, 7.847, 10.306], [6.071, 0.239, 2.426], [3.36, 9.499, 4.803], [4.954, 4.464, 3.918], [10.426, 10.437, 3.17], [5.573, 7.511, 4.618], [5.222, 8.31, 2.115], [9.709, 3.175, 4.068], [8.382, 10.086, 0.769]], "Ta": [[1.937, 10.188, 3.776], [3.089, 7.868, 8.516], [7.182, 8.215, 5.125], [9.234, 2.678, 5.854], [3.481, 7.828, 1.692], [6.65, 9.242, 1.195], [7.812, 3.276, 9.264]], "Ti": [[6.987, 4.571, 4.729], [0.191, 5.512, 8.798], [5.98, 6.084, 7.654], [1.001, 4.836, 1.433], [4.199, 4.705, 2.036], [3.883, 2.614, 4.09], [8.828, 3.376, 2.476], [0.332, 2.559, 10.018], [1.34, 10.168, 7.257], [6.859, 0.898, 3.842], [4.437, 10.256, 6.235]]}}, "run_times": ["melt and quench on the learned potential PET-MAD-S 1.6 (with VASP's single points, to correct its pressure), 6 runs (99 to 102 atoms): 6,224 to 8,237 s each on 4 vCPUs (AMD EPYC).", "r²SCAN+rVV10 relaxation in VASP, 6 runs (99 to 102 atoms): 401 to 1,193 s each on 16 vCPUs (AMD EPYC, Intel Xeon).", "r²SCAN response to a field in VASP, 4 runs (99 to 102 atoms): 717 to 2,017 s each on 16 vCPUs (AMD EPYC, Intel Xeon).", "r²SCAN+rVV10 force constants in VASP, 4 runs (99 to 102 atoms): 424 to 1,186 s each on 16 vCPUs (AMD EPYC, Intel Xeon).", "r²SCAN+rVV10 elastic constants in VASP, 6 runs (99 to 102 atoms): 927 to 1,383 s each on 16 vCPUs (AMD EPYC, Intel Xeon).", "HSE06 levels in VASP, 4 runs (99 to 102 atoms): 149 to 311 s each on 16 vCPUs (AMD EPYC, Intel Xeon).", "r²SCAN optical spectrum in VASP, 4 runs (99 to 102 atoms): 432 to 705 s each on 16 vCPUs (AMD EPYC, Intel Xeon)."]}